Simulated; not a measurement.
{"formula": "Ba2MnS4", "space_group": "I4/mmm", "property": "relaxed structure and formation energy", "method": {"name": "r²SCAN+rVV10", "program": "dft"}, "notes": ["A learned potential took the relaxation's first steps, and DFT finished it. No distortion of lower symmetry was looked for, except any that an order of spins or orbitals brings, so the crystal may be unstable against one.", "The hull is built from a list of measured and predicted phases of these elements, in the same method. Most of those were relaxed by a learned potential and then loosely by DFT, which in a few left the potential's cell as it was.", "In our tests the cohesive energies of 22 transition metals missed by 0.4 eV per atom on average, and a compound carries its elements' errors in proportion.", "The states at the Fermi level are averaged over about 0.1 eV.", "A label such as S1 counts that element's sites, in the structure's order.", "The formation energy is relative to bcc Ba, antiferromagnetic δ-Mn (lower in r²SCAN+rVV10 than its usual form) and orthorhombic S₈.", "Our list of phases has no other structure of this formula, so none was compared.", "Without a U, r²SCAN+rVV10 can turn an insulating sulfide or selenide with moments into a metal, as r²SCAN did GaV₄S₈ in our tests, though most such metals had no gap in HSE06 either.", "r²SCAN+rVV10 can give a metal moments that are too large, or that the real one lacks, and can choose the wrong order."], "values": {"formation_energy_eV_per_atom": -1.727, "energy_above_hull_meV_per_atom": 57, "cohesive_energy_eV_per_atom": 4.62, "band_gap_eV": 0.0, "states_at_fermi_level_per_eV_per_atom": 0.63, "unenhanced_sommerfeld_coefficient_mJ_per_K2_per_mol_of_atoms": 1.49, "density_g_per_cm3": 4.42, "volume_Å3_per_atom": 24.58, "magnetic_order": "ferromagnetic", "kind_of_order_is_decided_in_this_method": true, "net_moment_μB_per_formula_unit": 3.13, "dimensions_of_bonding": 3, "is_polar": false, "nearest_neighbours_Å": {"Mn–S": 2.36, "Ba–S": 3.12}, "neighbours": {"Ba": "9 S (1 at 3.12, 4 at 3.22 and 4 at 3.35 Å)", "Mn": "6 S (4 at 2.36 and 2 at 2.42 Å) [MnS₆ octahedron]", "S1": "2 Mn at 2.36 Å (180° apart) and 4 Ba at 3.22 Å", "S2": "1 Mn at 2.42 Å and 5 Ba (1 at 3.12 and 4 at 3.35 Å)"}, "shortest_distances_of_other_pairs_Å": {"Ba–Mn": 3.99}, "lowest_mixture_of_other_formulas": [{"formula": "BaMnS3", "space_group": "Pnma", "share_of_atoms": 0.714, "formation_energy_eV_per_atom": -1.518, "structure_is_from": "OQMD"}, {"formula": "BaS", "space_group": "Fm-3m", "share_of_atoms": 0.286, "formation_energy_eV_per_atom": -2.448, "structure_is_from": "the Materials Project"}], "energy_above_that_mixture_meV_per_atom": 57}, "structure": {"cell": {"a": 4.719, "c": 15.455}, "sites": [["Ba", "4e", 0, 0, 0.3587], ["Mn", "2a", 0, 0, 0], ["S", "4c", 0, 0.5, 0], ["S", "4e", 0, 0, 0.1568]], "relaxed_in": "r²SCAN+rVV10", "before_relaxation": {"source": "a calculated one from the Alexandria database", "space_group": "I4/mmm", "cell": {"a": 4.754, "c": 15.571}, "sites": [["Ba", "4e", 0, 0, 0.3591], ["Mn", "2a", 0, 0, 0], ["S", "4c", 0, 0.5, 0], ["S", "4e", 0, 0, 0.1554]]}}, "notes_on_the_results": {"notes": ["Through its 9 S, Ba shares faces with 5 Ba and 4 Mn, edges with 4 Ba, and corners with 8 Ba and 1 Mn. Through its 6 S, Mn shares faces with 8 Ba, and corners with 2 Ba and 4 Mn (Mn–S–Mn 180°)."], "on_the_method": {"known_error": "On compounds with a large volume per atom in our tests, it missed measured formation enthalpies by 0.06 eV per atom and volumes by 1.7% on average. Its competing phases and elements may have used any of our builds. Put on one zero, their energies agreed within 0.13 meV per atom in nine of ten, but about one magnetic run in fifty ended in another state."}}, "run_times": {"relaxation_and_ground_state": ["The learned potential PET-OMat, first guess at the structure, which DFT may not use (7 atoms): 14 s on 4 vCPUs (AMD EPYC).", "r²SCAN+rVV10 single point, 7 runs (7 atoms, spin-polarised): from 6 s (64 k-points, light settings) to 13 s (288 k-points, light settings) on 4 vCPUs (AMD EPYC), summing to 63 s.", "r²SCAN+rVV10 single point, 7 runs (spin-polarised): from 6 s (7 atoms, 8×8×8 k-mesh, light settings) to 30 s (28 atoms, 128 k-points, light settings) on 16 vCPUs (AMD EPYC), summing to 82 s.", "r²SCAN+rVV10 relaxation (7 atoms, 243 k-points, spin-polarised, 4 steps): 9 s on 16 vCPUs (AMD EPYC).", "r²SCAN+rVV10 single point with band energies, 2 runs (7 atoms, 512 k-points, spin-polarised): 9 s (bands at 20 k-points) and 11 s (bands at 128 k-points) on 16 vCPUs (AMD EPYC).", "Together these used 35 vCPU-minutes."]}}